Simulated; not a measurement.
{"formula": "Sc6Co2Pt", "space_group": "Immm", "property": "magnetic moments under pressure", "method": {"name": "r²SCAN, from cells of slightly less and more volume with the shape and atoms relaxed, at 0 K", "program": "dft", "known_error": "In our tests of r²SCAN on three strongly magnetic metals, the net moment's fall with pressure was within 12% of the measured one in two of them, but three times too small in YFe₂, and in 29 crystals whose d ln m/d ln V was 1 or more, another meta-GGA found no magnetic order in half, and typically differed by a factor of two in the rest."}, "notes": ["The values leave out spin–orbit coupling.", "The remaining notes are on the crystal's structure and ground state.", "r²SCAN puts the magnetic metals Cr, Fe and Co too low in energy beside many of their compounds, so one that has been made can seem unstable, most of all where that element is among its competing phases.", "r²SCAN can give a metal moments that are too large, or that the real one lacks, and can choose the wrong order."], "structure": {"cell": {"a": 8.646, "b": 8.807, "c": 8.935}, "sites": [["Sc", "8l", 0, 0.1963, 0.1726], ["Sc", "8m", 0.3058, 0, 0.2502], ["Sc", "8n", 0.3184, 0.2698, 0], ["Co", "4e", 0.1529, 0, 0], ["Co", "4i", 0, 0, 0.3815], ["Pt", "2b", 0, 0.5, 0.5], ["Pt", "2d", 0.5, 0, 0.5]], "relaxed_in": "r²SCAN", "starting_structure": "a calculated one from the Alexandria database"}, "values": {"log_moment_slope_with_log_volume": 4.38, "hydrostatic_bulk_modulus_GPa": 88.6}, "ground_state": {"method": "r²SCAN", "program": "dft", "energy_above_hull_meV_per_atom": 38, "magnetic_order": "antiferromagnetic"}, "notes_on_the_results": {"notes": ["With 2% less and more volume (steps of 0.02 in ln V), and the shape and atoms relaxed, in the same magnetic order, the pressure changes by +1.84 and −1.70 GPa, which is a bulk modulus of 88.6 GPa. Each 1% of volume changes a by 0.33%, b by 0.34% and c by 0.33%.", "The integral of the spin density's size, which is 0.35 μB per atom, changes by −9.50% when squeezed and by +8.03% when stretched, so d ln m/d ln V is 4.38."]}, "run_times": {"this_property": ["r²SCAN relaxation in a fixed cell, 6 runs (36 atoms, 128 k-points, spin-polarised): from 5.1 min (2 steps) to 8.3 min (4 steps) on 16 vCPUs (Intel Xeon), summing to 40 min."]}}